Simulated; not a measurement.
{"formula": "Gd2In", "space_group": "P6_3/mmc", "property": "plasma frequency and Fermi velocity", "method": {"name": "r²SCAN", "program": "The DFT code and BoltzTraP2 26.3.1", "known_error": "In our tests on 28 metals, its plasma frequencies missed the measured ones by 13% in the median and were mostly too high, most of all in the magnets Fe and FeSn, at 1.7 and 2.6 times the measured."}, "notes": ["BoltzTraP2 interpolated the bands from 1596 irreducible k-points. The sums over the Fermi surface are at 300 K, without spin–orbit coupling. The plasma frequency is Drude's, unscreened. All electrons are taken to have one mean free path λ, which isn't calculated. Correlations that make electrons heavier are left out.", "These are the figures of the magnetic order that is given, and can change much with that order.", "The remaining notes are on the crystal's structure and ground state.", "r²SCAN can choose the wrong magnetic order in a metal."], "caution": "The crystal's structure or ground state is in some doubt; see the notes after the results.", "structure": {"cell": {"a": 5.438, "c": 6.762}, "sites": [["Gd", "2a", 0, 0, 0], ["Gd", "2c", "1/3", "2/3", 0.25], ["In", "2d", "1/3", "2/3", 0.75]], "relaxed_in": "r²SCAN", "starting_structure": "a measured one from the Crystallography Open Database"}, "values": {"plasma_frequency_eV": 2.8, "rms_fermi_velocity_1e5_m_per_s": 3.21, "resistivity_times_mean_free_path_1e-16_ohm_m2": 21.3, "lowest_plasma_frequency_eV": 2.53, "highest_plasma_frequency_eV": 3.28, "resistivity_times_mean_free_path_along_best_axis_1e-16_ohm_m2": 16.4, "resistivity_times_mean_free_path_along_worst_axis_1e-16_ohm_m2": 25.1, "spin_polarisation_of_current_percent": 33}, "ground_state": {"method": "r²SCAN", "program": "dft", "energy_above_hull_meV_per_atom": 0, "magnetic_order": "ferromagnetic", "kind_of_order_is_decided_in_this_method": false}, "notes_on_the_results": {"notes": ["The plasma frequency is 2.53 eV in the ab plane and 3.28 along c, with a root mean square of 2.80.", "The resistivity times λ is 25.1 × 10⁻¹⁶ Ω m² in the ab plane and 16.4 along c, with a harmonic mean of 21.3.", "The mean plasma frequency is 2.28 eV for the majority spin and 1.63 eV for the minority spin, which add in squares. In these sums the two spins have 0.57 and 0.27 states per eV and atom, with root-mean-square velocities of 3.17 and 3.31 × 10⁵ m/s. With one relaxation time, the current's spin polarisation is 33%, in favour of the majority spin.", "The remaining notes are on the crystal's structure and ground state.", "The magnetic order is undecided, since the lowest states are too close to rank with confidence."]}, "run_times": {"this_property": ["r²SCAN single point with band energies, 13 runs (6 atoms, 1,152 k-points, spin-polarised): from 19 s (bands at 48 k-points) to 35 s (bands at 320 k-points) on 16 vCPUs (AMD EPYC), summing to 5.5 min.", "BoltzTraP2, band interpolation and Boltzmann transport, 5 runs (6 atoms): from 5 s (9 bands, 48 irreducible k-points) to 29 s (10 bands, 1,596 irreducible k-points) on 4 vCPUs (AMD EPYC), summing to 54 s.", "Together these used 92 vCPU-minutes."]}}